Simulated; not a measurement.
{"formula": "ScMg2Rh", "space_group": "I4/mmm", "property": "orbital make-up of the electronic states", "method": {"name": "r²SCAN, with Löwdin's projections of the states", "program": "our DFT code", "known_error": "In our tests on 61 crystals, our DFT code and VASP agreed within 0.05 eV on a centre and 1 point on a share nine times in ten, but another choice of orbitals often changes a share by 10 to 60% of itself, and typically moves a centre by 0.1 eV, or by 0.3 for an early metal's d and 0.7 for a metal's p."}, "notes": ["Our DFT code projects the states on free atoms' orbitals, made orthogonal by Löwdin's method, and our own script averages over energy, so counts and shares are approximate.", "A shell's centre is the mean energy of the middle 80% of its filled states, over all its element's atoms, and its marks are the means around their 10% and 90% points. Its count includes its share of the bonds, so a formally empty shell has one too.", "Energies are from the Fermi level, and states are counted down to −12 eV, or −17 for Sc 3d. A shell may have gaps between its marks, so its centre is a mean and needn't be a level. Weight in a distant band can pull a mark far out, and the centre too.", "Densities of states are of both spins, and are converged to about 5%, except beside narrow peaks and in dips. Those at the Fermi level are averaged over about 0.1 eV, so beside a steep edge they take in its tail.", "The d shell of Sc is wide enough to take in part of the neighbours' states, so its weight in the filled states and at the Fermi level can be too high."], "caution": "Some of these results are doubtful; see the notes after them.", "structure": {"cell": {"a": 4.494, "c": 15.293}, "sites": [["Sc", "4e", 0, 0, 0.153], ["Mg", "4c", 0, 0.5, 0], ["Mg", "4e", 0, 0, 0.3551], ["Rh", "4d", 0, 0.5, 0.25]], "relaxed_in": "r²SCAN", "starting_structure": "a calculated one from the Alexandria database"}, "values": {"filled_shells": {"Sc 3d": {"electrons_per_atom": 2.0, "centre_eV": -2.07, "lower_mark_eV": -3.9, "upper_mark_eV": -0.3}, "Rh 4d": {"electrons_per_atom": 8.6, "centre_eV": -2.74, "lower_mark_eV": -3.9, "upper_mark_eV": -1.7}}, "states_at_the_fermi_level_per_eV_per_atom": 0.37, "mean_states_per_eV_per_atom_in_ranges_from_the_fermi_level": {"−1.5 to 0 eV": 0.44, "−0.3 to 0 eV": 0.44, "0 to 0.3 eV": 0.36, "0 to 1.5 eV": 0.62}, "shares_at_the_fermi_level_percent": {"Sc 3d": 39, "Rh 4d": 13, "the rest": 48}, "states_at_the_fermi_level_per_eV_per_atom_of_its_element": {"Sc 3d": 0.58, "Rh 4d": 0.19}}, "ground_state": {"method": "r²SCAN", "program": "our DFT code", "energy_above_hull_meV_per_atom": 50, "magnetic_order": "none"}, "notes_on_the_results": {"notes": ["Within 1.5 eV of the Fermi level the density of states, per eV and atom and averaged over about 0.1 eV, is highest (0.83) at +0.95 eV. Within 1.5 eV of the Fermi level it is lowest (0.34) at −0.50 eV.", "The rest of the states lies in shells that aren't named, such as most elements' outer s, or in no orbital, as between the atoms. At the Fermi level it is so large that the named shells are a poor description. Most metals' empty p shells aren't projected on, so their neighbours' counts and shares take in part of that weight."]}, "run_times": {"this_property": ["Our DFT code, r²SCAN single point with density of states (8 atoms, 8×8×8 k-mesh, 15×15×15 k-mesh for the density of states): 15 s on 16 vCPUs (AMD EPYC)."]}}